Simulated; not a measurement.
{"material": "amorphous SiO₂/largely crystalline HfO₂ with an oxide layer of 75% Ba and 25% Sc", "family": "dipole layers between amorphous silica and largely crystalline hafnia", "design": {"dopant": "Ba", "codopant": "Sc", "share": 25}, "added_cations_1e14_per_cm2": {"Ba": 5.44, "Sc": 1.81}, "method": "Learned potentials made this structure. NEP89 quenched the two films, and PET-MAD relaxed them, and then, with every mass set to 25 u, melted the middle of the stack at 5000 K, held it at 3200 K for 4.5 ps, cooled it to 1400 K in 9 ps and then to 100 K, and relaxed it. r²SCAN at 500 eV (PAW, Γ point, dipole correction) then relaxed it for up to 12 steps, towards 0.12 eV/Å. Atoms tagged 0 stayed where the potentials put them, and those tagged 2 moved as one body. The undoped stacks' and crystalline oxides' values were calculated beforehand in the DFT code, with the same PAW files. A threshold shift is the vacuum step of a blank, which is the same stack with a layer of HfO₂, less this stack's.", "check_against_measurements": "This method missed its check: for six elements, differences between mean shifts were 0.32 V off, where 0.25 was allowed and predicting no change gives 0.44. That supports a large change's direction, and not its size. The other quantities are unchecked. No measured shift was compared for Ba. Measured with Sc alone, in other stacks: −0.05 V for a whole film of its oxide, with fixed charge taken out (Adachi et al., ECS Transactions 11(4), 157, 2007).", "limits": "There is no silicon channel, gate metal or fixed charge, and the layer was put at the interface by hand. The potentials have no explicit long-range electrostatics. PET-MAD's energies favour large dipoles more than r²SCAN's do, so it probably exaggerates differences between layers. The slab's free faces can set its gap. The melt's height is fixed by an assumed volume for each oxide, which the added thickness mostly repeats.", "note": "This is one small glass. Its step scatters from glass to glass by 0.6 to 1.2 V, depending on the layer, so only the mean of many is a prediction. A state's shares are as the DFT code divides it among the atoms, and another division would give other shares.", "zero_of_the_shifts": "The blank only adds HfO₂ to HfO₂, which should shift nothing, yet its vacuum step lies 0.26 ± 0.05 V from that of the stack with no layer, for an unknown cause. So the zero of these shifts is unsure by about that much, and those from the blank were mostly more negative than the measured ones.", "threshold_shift_of_all_cells_V": {"mean": -1.13, "standard_error": 0.088, "cells": 126, "mean_from_the_stack_with_no_layer": -0.873}, "r2SCAN": {"vacuum_step_hafnia_less_silica_eV": 0.357, "slab_gap_eV": 3.473, "highest_filled_state_shares": {"O": 0.95, "Si": 0.0, "Hf": 0.05, "Sc": 0.0, "Ba": 0.0}, "lowest_empty_state_shares": {"O": 0.61, "Si": 0.12, "Hf": 0.04, "Sc": 0.01, "Ba": 0.22}, "threshold_shift_V": -1.984, "largest_force_left_eV_per_angstrom": 0.092, "dopants": {"Ba": {"effective_coordination_number": 5.4, "oxygen_bond_angstrom": 2.716, "share_of_its_oxygens_on_Si": 0.44, "share_of_its_oxygens_on_Hf": 0.64}, "Sc": {"effective_coordination_number": 5.03, "oxygen_bond_angstrom": 2.069, "share_of_its_oxygens_on_Si": 0.3, "share_of_its_oxygens_on_Hf": 0.8}}, "Si_O_Si_bridges": 44, "oxygens_on_one_Si": 9, "O_O_bonds": 0}, "structure_from_the_learned_potentials": {"cell_angstrom": [10.5, 10.5, 30.0], "elements": "O O O Si O Si Si Si O O O O O O Si O Si Si O O O O O O Si O Si O O Si Si Si O Si O O O Si Si O O O O O O O O Si O O O Si O Si O O O O O O Si O Si O Si O Si O Si O Si O O O O O O O Hf O O O O O O Hf Hf Hf O Hf O Hf O O Hf O O O O O O O O O O Hf O O Hf O O O O Hf O Hf Hf O O O O Hf O Hf O O Hf O O O Hf Hf O O Hf Hf Hf Hf O Hf Hf O O Hf O Sc O Ba O O Ba Ba O Ba O Ba Ba O O Sc O", "tags": "10100011111111100111100011000101010111110011101110101110000000100111000011211211212212221111122212121121122211221111222221211221111121222221222111111111111111111", "positions_angstrom": [[5.237, 7.375, 11.597], [4.009, 0.845, 5.985], [5.338, 1.024, 17.179], [4.506, 9.771, 6.1], [3.148, 3.468, 6.452], [2.521, 4.906, 7.049], [3.432, 5.128, 9.998], [9.396, 2.918, 9.435], [4.603, 9.254, 13.474], [0.994, 6.369, 12.564], [7.872, 0.423, 10.896], [9.543, 9.675, 12.63], [2.789, 6.424, 10.706], [8.834, 6.314, 13.094], [7.187, 1.84, 11.137], [4.399, 2.02, 8.345], [7.486, 9.611, 6.292], [4.593, 1.131, 9.692], [5.367, 3.592, 14.487], [3.09, 1.225, 10.398], [7.054, 8.978, 12.433], [7.993, 0.663, 6.15], [10.472, 0.589, 6.535], [8.596, 8.468, 5.877], [5.721, 8.182, 12.898], [7.45, 6.092, 10.694], [9.773, 7.464, 6.433], [3.448, 8.718, 5.389], [9.188, 4.302, 8.563], [6.858, 3.084, 13.977], [3.411, 1.947, 7.048], [10.299, 5.443, 13.076], [0.634, 7.739, 5.544], [1.889, 2.419, 10.749], [2.069, 1.305, 7.706], [2.466, 10.466, 14.335], [0.18, 4.725, 14.451], [8.38, 9.524, 11.589], [2.956, 8.974, 13.91], [8.176, 2.972, 10.527], [2.666, 6.396, 6.341], [0.243, 10.16, 8.93], [8.829, 8.691, 10.23], [2.735, 3.788, 10.532], [1.681, 2.196, 12.303], [9.349, 5.873, 6.36], [5.368, 10.156, 9.785], [1.738, 7.354, 11.511], [0.802, 7.978, 10.371], [8.902, 1.745, 8.429], [5.631, 1.981, 10.642], [9.834, 4.478, 7.074], [5.029, 5.15, 10.293], [8.125, 5.249, 11.911], [0.428, 2.567, 9.957], [1.863, 9.152, 7.229], [10.144, 7.732, 8.01], [6.03, 9.548, 5.519], [9.42, 3.087, 6.269], [0.948, 4.583, 7.223], [9.185, 1.55, 6.828], [3.348, 5.159, 8.406], [5.889, 6.508, 10.396], [7.209, 9.273, 7.854], [2.166, 7.961, 6.115], [6.942, 4.565, 12.756], [10.224, 8.649, 9.375], [9.639, 4.559, 11.813], [1.078, 0.036, 7.59], [4.611, 9.432, 7.698], [5.838, 8.989, 8.652], [5.655, 7.423, 9.041], [6.027, 5.716, 18.881], [0.347, 2.95, 18.873], [1.732, 4.396, 24.559], [6.635, 5.116, 16.344], [0.891, 10.158, 18.569], [4.171, 0.887, 24.609], [6.196, 2.846, 16.765], [8.242, 7.29, 15.877], [1.767, 2.649, 22.602], [5.881, 7.613, 20.822], [1.731, 0.896, 24.555], [6.984, 7.89, 24.559], [0.942, 0.906, 20.964], [5.608, 4.39, 23.085], [0.36, 4.393, 23.083], [8.277, 6.139, 24.183], [8.359, 4.24, 20.377], [9.639, 3.643, 16.027], [2.981, 4.378, 20.495], [2.04, 6.242, 20.435], [3.314, 2.076, 19.4], [4.174, 4.389, 24.609], [5.608, 0.888, 23.086], [9.421, 0.892, 24.611], [3.58, 6.2, 18.831], [1.769, 9.641, 22.601], [6.839, 1.796, 15.103], [9.424, 4.391, 24.609], [6.032, 8.036, 17.65], [0.847, 6.189, 18.874], [9.74, 2.644, 22.793], [0.52, 7.954, 20.92], [8.518, 6.58, 19.234], [8.275, 9.639, 24.184], [9.745, 9.644, 22.795], [4.492, 2.639, 22.796], [9.678, 1.078, 18.051], [0.546, 4.509, 20.955], [7.018, 6.142, 22.6], [9.743, 6.141, 22.79], [5.838, 0.991, 20.925], [4.538, 4.3, 19.207], [9.166, 10.118, 16.869], [9.911, 4.824, 19.209], [8.274, 2.641, 24.186], [4.493, 9.638, 22.793], [7.02, 9.635, 22.602], [6.983, 4.393, 24.556], [1.733, 7.89, 24.553], [4.942, 0.966, 19.211], [1.769, 6.138, 22.597], [7.385, 6.551, 17.54], [2.39, 8.515, 12.424], [4.494, 6.139, 22.793], [0.357, 0.894, 23.086], [6.075, 2.796, 18.913], [8.312, 2.618, 17.201], [5.744, 4.392, 20.988], [1.584, 9.511, 20.409], [1.65, 2.754, 20.454], [9.425, 7.889, 24.606], [8.51, 1.145, 19.587], [0.36, 7.89, 23.081], [5.612, 7.888, 23.086], [3.024, 6.138, 24.181], [3.023, 2.64, 24.184], [4.173, 7.888, 24.61], [7.119, 5.88, 20.592], [3.025, 9.637, 24.183], [7.017, 2.639, 22.603], [6.98, 0.89, 24.556], [4.718, 7.836, 19.249], [9.462, 5.178, 17.227], [7.363, 2.423, 20.537], [5.951, 7.166, 14.129], [0.003, 1.049, 13.728], [2.708, 7.905, 15.067], [8.226, 3.812, 14.607], [6.94, 9.755, 15.775], [0.17, 7.955, 16.923], [3.977, 9.742, 18.943], [3.99, 5.667, 15.586], [4.333, 3.736, 17.254], [4.106, 1.596, 13.071], [2.58, 0.949, 16.908], [3.026, 8.027, 20.518], [0.3, 2.048, 16.248], [7.442, 5.936, 14.633], [7.047, 2.025, 12.725]]}, "structure_after_r2SCAN": {"cell_angstrom": [10.5, 10.5, 30.0], "elements": "O O O Si O Si Si Si O O O O O O Si O Si Si O O O O O O Si O Si O O Si Si Si O Si O O O Si Si O O O O O O O O Si O O O Si O Si O O O O O O Si O Si O Si O Si O Si O Si O O O O O O O Hf O O O O O O Hf Hf Hf O Hf O Hf O O Hf O O O O O O O O O O Hf O O Hf O O O O Hf O Hf Hf O O O O Hf O Hf O O Hf O O O Hf Hf O O Hf Hf Hf Hf O Hf Hf O O Hf O Sc O Ba O O Ba Ba O Ba O Ba Ba O O Sc O", "tags": "10100011111111100111100011000101010111110011101110101110000000100111000011211211212212221111122212121121122211221111222221211221111121222221222111111111111111111", "positions_angstrom": [[5.376, 7.387, 11.64], [4.009, 0.845, 5.985], [5.707, 1.248, 17.281], [4.506, 9.771, 6.1], [3.148, 3.468, 6.452], [2.521, 4.906, 7.049], [3.462, 5.174, 10.003], [9.411, 2.92, 9.439], [4.746, 9.334, 13.42], [1.089, 6.455, 12.476], [7.865, 0.453, 10.906], [9.677, 9.816, 12.571], [2.905, 6.528, 10.67], [8.955, 6.387, 13.012], [7.204, 1.875, 11.168], [4.399, 2.02, 8.345], [7.486, 9.611, 6.292], [4.601, 1.15, 9.709], [5.554, 3.737, 14.596], [3.105, 1.29, 10.414], [7.21, 9.0, 12.456], [7.993, 0.663, 6.15], [10.472, 0.589, 6.535], [8.596, 8.468, 5.877], [5.866, 8.239, 12.919], [7.506, 6.103, 10.638], [9.773, 7.464, 6.433], [3.448, 8.718, 5.389], [9.188, 4.302, 8.563], [7.02, 3.246, 13.99], [3.411, 1.947, 7.048], [10.416, 5.5, 12.96], [0.634, 7.739, 5.544], [1.894, 2.472, 10.77], [2.069, 1.305, 7.706], [2.668, 10.592, 14.326], [0.338, 4.758, 14.3], [8.478, 9.598, 11.591], [3.122, 9.092, 13.884], [8.205, 2.984, 10.538], [2.666, 6.396, 6.341], [0.243, 10.16, 8.93], [8.879, 8.713, 10.246], [2.727, 3.865, 10.571], [1.681, 2.252, 12.319], [9.349, 5.873, 6.36], [5.365, 10.166, 9.773], [1.854, 7.464, 11.48], [0.9, 8.044, 10.328], [8.902, 1.745, 8.429], [5.654, 2.0, 10.637], [9.834, 4.478, 7.074], [5.061, 5.165, 10.294], [8.212, 5.314, 11.875], [0.454, 2.593, 9.93], [1.863, 9.152, 7.229], [10.144, 7.732, 8.01], [6.03, 9.548, 5.519], [9.42, 3.087, 6.269], [0.948, 4.583, 7.223], [9.185, 1.55, 6.828], [3.348, 5.159, 8.406], [5.937, 6.517, 10.403], [7.209, 9.273, 7.854], [2.166, 7.961, 6.115], [7.054, 4.618, 12.735], [10.255, 8.655, 9.379], [9.722, 4.637, 11.703], [1.078, 0.036, 7.59], [4.611, 9.432, 7.698], [5.838, 8.989, 8.652], [5.655, 7.423, 9.041], [6.444, 6.044, 18.96], [0.835, 3.214, 18.901], [2.264, 4.722, 24.608], [6.966, 5.357, 16.435], [1.311, 10.5, 18.604], [4.703, 1.213, 24.658], [6.546, 3.07, 16.811], [8.536, 7.5, 15.846], [2.299, 2.975, 22.651], [6.394, 7.939, 20.858], [2.263, 1.222, 24.604], [7.515, 8.216, 24.609], [1.464, 1.212, 21.013], [6.14, 4.716, 23.135], [0.892, 4.718, 23.133], [8.808, 6.465, 24.233], [8.836, 4.562, 20.356], [9.901, 3.843, 15.991], [3.451, 4.695, 20.575], [2.476, 6.55, 20.491], [3.772, 2.392, 19.498], [4.705, 4.715, 24.659], [6.14, 1.214, 23.136], [9.953, 1.218, 24.66], [4.013, 6.507, 18.876], [2.301, 9.966, 22.65], [7.126, 1.979, 15.131], [9.956, 4.717, 24.658], [6.39, 8.356, 17.699], [1.29, 6.473, 18.895], [10.272, 2.97, 22.843], [1.081, 8.295, 20.932], [8.959, 6.886, 19.168], [8.807, 9.964, 24.234], [10.277, 9.97, 22.845], [5.024, 2.964, 22.845], [10.102, 1.331, 18.093], [1.006, 4.83, 20.98], [7.55, 6.467, 22.649], [10.275, 6.467, 22.839], [6.319, 1.308, 20.982], [4.989, 4.596, 19.301], [9.52, 10.387, 16.897], [10.393, 5.077, 19.184], [8.806, 2.967, 24.235], [5.025, 9.964, 22.842], [7.551, 9.961, 22.652], [7.515, 4.719, 24.605], [2.265, 8.215, 24.602], [5.366, 1.254, 19.312], [2.301, 6.463, 22.646], [7.72, 6.853, 17.572], [2.491, 8.62, 12.412], [5.025, 6.464, 22.842], [0.889, 1.22, 23.135], [6.492, 3.073, 18.961], [8.637, 2.842, 17.206], [6.264, 4.701, 21.031], [2.183, 9.853, 20.445], [2.111, 3.072, 20.523], [9.957, 8.215, 24.655], [8.973, 1.48, 19.641], [0.892, 8.216, 23.13], [6.143, 8.214, 23.135], [3.556, 6.464, 24.231], [3.555, 2.966, 24.234], [4.705, 8.214, 24.659], [7.617, 6.204, 20.629], [3.556, 9.963, 24.233], [7.549, 2.965, 22.652], [7.512, 1.215, 24.605], [5.137, 8.13, 19.369], [9.95, 5.368, 17.192], [7.819, 2.76, 20.583], [6.12, 7.27, 14.182], [0.201, 1.011, 13.906], [2.874, 8.034, 15.049], [8.372, 4.021, 14.626], [7.26, 9.99, 15.796], [0.523, 8.231, 17.082], [4.242, 10.069, 19.171], [4.295, 5.965, 15.821], [4.692, 3.973, 17.364], [4.178, 1.834, 13.1], [2.959, 1.396, 17.025], [3.56, 8.255, 20.688], [0.628, 2.313, 16.271], [7.684, 6.125, 14.684], [7.034, 2.124, 12.744]]}, "run_times": ["melt and quench of 2 cells with the learned potential PET-MAD, 64 runs (161 atoms): 2,143 to 4,355 s each on 4 vCPUs (AMD EPYC, Intel Xeon).", "r²SCAN relaxation, 127 runs (161 atoms): 105 to 1,159 s each on 16 vCPUs (AMD EPYC, Intel Xeon).", "HSE06 single point, 4 runs (161 atoms): 403 to 1,160 s each on 16 vCPUs (AMD EPYC, Intel Xeon)."]}